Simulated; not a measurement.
{"formula": "Tl2CdBr2F2", "space_group": "I4/mmm", "property": "Bader charges", "method": {"name": "r²SCAN+rVV10, with Bader's analysis of the density", "program": "our DFT code", "known_error": "In our tests on over 100 crystals, our DFT code's and VASP's mean charges of an element differed by 0.01 e in the median, and by about 0.3 e at most, in perchlorates, where our DFT code's match a calculation with all the electrons."}, "notes": ["A Bader charge is not an oxidation state: in a salt it's usually smaller, and in an alloy it also counts how the atoms share the space.", "Our own script averages the atoms' charges, and gives any maximum of the density on a bond between two like atoms of a non-metal or metalloid to those atoms.", "The values leave out spin–orbit coupling.", "The remaining notes are on the crystal's structure and ground state.", "Without spin–orbit coupling, the gap in r²SCAN+rVV10 of a halide of Tl or Pb is typically about 10% too narrow.", "With spin–orbit coupling a gap in r²SCAN+rVV10 is usually too narrow, so it needn't be nearer the real one than the gap without."], "structure": {"cell": {"a": 4.557, "c": 16.041}, "sites": [["Tl", "4e", 0, 0, 0.3788], ["Cd", "2a", 0, 0, 0], ["Br", "4e", 0, 0, 0.1687], ["F", "4c", 0, 0.5, 0]], "relaxed_in": "r²SCAN+rVV10", "starting_structure": "a calculated one from the Alexandria database"}, "values": {"mean_charges_e": {"Tl": 0.75, "Cd": 1.34, "Br": -0.61, "F": -0.8}, "mean_basin_volumes_Å3": {"Tl": 27.7, "Cd": 14.6, "Br": 34.6, "F": 13.7}}, "ground_state": {"method": "r²SCAN+rVV10", "program": "our DFT code", "energy_above_hull_meV_per_atom": 22, "magnetic_order": "none"}, "run_times": {"this_property": ["Our DFT code, r²SCAN+rVV10 single point with Bader charges (7 atoms, 243 k-points): 20 s on 4 vCPUs (Intel Xeon)."]}}